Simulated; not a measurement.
{"formula": "Y2Ni15Zn2", "space_group": "R-3m", "property": "magnetic moments under pressure", "method": {"name": "r²SCAN, from cells of slightly less and more volume with the shape and atoms relaxed, at 0 K", "program": "dft", "known_error": "In our tests of r²SCAN on three strongly magnetic metals, the net moment's fall with pressure was within 12% of the measured one in two of them, but three times too small in YFe₂, and in 29 crystals whose d ln m/d ln V was 1 or more, another meta-GGA found no magnetic order in half, and typically differed by a factor of two in the rest."}, "caution": "The crystal's structure or ground state is in some doubt; see the notes after the results.", "values": {"log_moment_slope_with_log_volume": 2.1, "hydrostatic_bulk_modulus_GPa": 167}, "structure": {"cell": {"a": 8.253, "c": 12.056}, "sites": [["Y", "6c", 0, 0, 0.3467], ["Ni", "9d", 0.5, 0, 0.5], ["Ni", "18f", 0.297, 0, 0], ["Ni", "18h", 0.1661, 0.8339, 0.1782], ["Zn", "6c", 0, 0, 0.0997]], "relaxed_in": "r²SCAN", "starting_structure": "a calculated one from the Alexandria database"}, "ground_state": {"method": "r²SCAN", "program": "dft", "energy_above_hull_meV_per_atom": 26, "magnetic_order": "ferromagnetic"}, "notes_on_the_results": {"notes": ["With 2% less and more volume (steps of 0.02 in ln V), and the shape and atoms relaxed, in the same magnetic order, the pressure changes by +3.50 and −3.17 GPa, which is a bulk modulus of 167 GPa. Each 1% of volume changes a by 0.35% and c by 0.31%.", "The integral of the spin density's size, which is 0.43 μB per atom, changes by −3.91% when squeezed and by +4.49% when stretched, so d ln m/d ln V is 2.10. The net moment changes by −0.200 and +0.243 μB per formula unit.", "The remaining notes are on the crystal's structure and ground state.", "DFT often gives a metal weak moments that the real one lacks, so this one's may not be real."]}, "run_times": {"this_property": ["r²SCAN relaxation in a fixed cell, 5 runs (19 atoms, 400 k-points, spin-polarised): from 62 s (1 step) to 2.2 min (4 steps) on 16 vCPUs (Intel Xeon), summing to 8.8 min."]}}